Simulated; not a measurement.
{"formula": "CrTeBr", "space_group": "P3m1", "property": "refractive index and optical absorption", "method": {"name": "r²SCAN+rVV10 by independent particles, moved to HSE06's gap, without excitons, local fields, phonons or spin–orbit coupling", "program": "dft", "known_error": "We have no test on magnets, and in our tests on 54 other crystals with direct gaps over 1.2 eV, it missed the refractive index measured below the gap by 3% on average."}, "notes": ["In a magnet one shift for all transitions is crude, and those within an ion's own shell, which colour many such crystals, are missing. Local fields would lower the index and the absorption most for light polarised perpendicular to its layers. In our tests on four layered semiconductors, that index less the one within the layers was 0.2 to 0.6 too high, so a large birefringence may be half the real one, and a small one many times too small or of the wrong sign. If p, d or f levels of Te form a band edge, spin–orbit coupling mixes them, which can brighten a weak or forbidden transition, though not one that parity forbids.", "The onsets share the error of HSE06's gap. In our tests on 44 magnetic insulators of 3d metals, HSE06 missed the measured gap, mostly an edge of absorption, by 0.7 eV on average, and was usually too wide.", "Coordinates of k are in the reciprocal axes of the conventional cell.", "The remaining notes are on the crystal's structure and ground state.", "Without a U, the gap in r²SCAN+rVV10 of a compound with moments on an open d shell can be several times too narrow.", "With spin–orbit coupling a gap in r²SCAN+rVV10 is usually too narrow, so it needn't be nearer the real one than the gap without.", "r²SCAN+rVV10 can choose the wrong magnetic order, or give one to a crystal that really has none."], "caution": "Some of these results are doubtful; see the notes after them.", "structure": {"cell": {"a": 3.771, "c": 6.477}, "sites": [["Cr", "1a", 0, 0, 0], ["Te", "1b", "1/3", "2/3", 0.24], ["Br", "1c", "2/3", "1/3", 0.7663]], "relaxed_in": "r²SCAN+rVV10", "starting_structure": "a calculated one from the Alexandria database"}, "values": {"refractive_index_at_long_wavelengths": 2.76, "electronic_permittivity": 7.61, "refractive_index_at_589_nm": 3.33, "refractive_index_at_589_nm_by_polarisation": {"across c": 3.48, "along c": 2.99}, "birefringence_at_long_wavelengths": 0.352, "birefringence_at_589_nm": 0.495, "abbe_number": null, "onset_of_direct_absorption_at_1_per_μm_eV": 2.24, "onset_above_band_gap_eV": 1.21, "onset_of_direct_absorption_at_10_per_μm_eV": 2.33, "direct_absorption_at_589_nm_per_μm": 0, "efficiency_of_an_ideal_solar_cell_0.5_μm_thick_by_direct_absorption_percent": 6.4}, "ground_state": {"method": "r²SCAN+rVV10", "program": "dft", "energy_above_hull_meV_per_atom": 0, "magnetic_order": "ferromagnetic", "kind_of_order_is_decided_in_this_method": false}, "notes_on_the_results": {"notes": ["Every transition is moved up by 0.65 eV, which makes the least direct gap 2.23 eV, as in HSE06. The band gap in HSE06 is 1.03 eV, and without a phonon or the flip of a spin nothing is absorbed between the two.", "The transition across r²SCAN+rVV10's least direct gap, at a point near k = (0.01, 0.26, 0.3), is weak: its Kane energy 2|p|²/m is 0.48 eV, as a mean over polarisations (0.12 across c and 1.2 along c). The first transition at that point whose mean Kane energy is 1 eV or more lies 0.56 eV higher. But absorption is strong just above that gap, so the transition across the least direct gap doesn't describe the edge.", "The polarisations' onsets lie close together: their spread, from where one reaches 1 per μm to where all do, is 0.02 eV.", "Up to 9 eV, the mean ε₂, smoothed by 0.1 eV, has peaks of 12 at 3.6 eV, 8.2 at 4.8 eV and 4.5 at 6.3 eV.", "The mean index rises by 0.3530 from 656 to 486 nm, for an Abbe number of 6.6, which doesn't count, since the crystal absorbs at or near those wavelengths.", "Sunlight (AM1.5G) offers 46.6 mA/cm² above the band gap of 1.03 eV, of which a film 500 nm thick on a mirror, with no reflection at its front, absorbs 9.9 by direct transitions. With only the radiative loss of a perfect absorber with that gap, a film's efficiency would be 6.4%.", "Spin–orbit coupling, which is left out, narrows the band gap by an estimated 0.26 eV, and may move the onsets by as much. The absorption at 589 nm could then be much stronger.", "The remaining notes are on the crystal's structure and ground state.", "The crystal's relaxation began in space group Cm with 3 atoms in the primitive cell, and ended within 0.03 Å of the higher symmetry of space group P3m1.", "The magnetic order is undecided, since the lowest states are too close to rank with confidence.", "The gap depends on the order: in r²SCAN+rVV10 and on the same k-points, another state, with opposed spins and no net moment, has a gap that is 0.24 eV wider."]}, "run_times": {"this_property": ["HSE06 single point with band energies, 2 runs (3 atoms, 144 k-points, bands at 3 k-points, spin-polarised): 48 to 53 s each on 16 vCPUs (Intel Xeon).", "PBEsol+U single point, 6 runs (3 atoms, 36 k-points, spin-polarised): 6 to 7 s each on 4 vCPUs (Intel Xeon), summing to 39 s.", "PBEsol+U search for the lowest filling of the orbitals (3 atoms, 36 k-points, spin-polarised, light settings): 17 s on 4 vCPUs (Intel Xeon).", "r²SCAN+rVV10 single point with independent-particle optics (3 atoms, 576 k-points, 41 bands, k·p interpolation between the k-points, spin-polarised): 38 s on 4 vCPUs (Intel Xeon).", "r²SCAN+rVV10 single point with independent-particle optics (3 atoms, 576 k-points, 1 k-point for the optics, 12 empty bands, spin-polarised): 37 s on 4 vCPUs (Intel Xeon).", "Together these used 36 vCPU-minutes."]}}